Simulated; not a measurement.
{"formula": "CaAs", "space_group": "P-62m", "property": "point defect", "of": {"defect": "C on As's site", "site": ["As", "2e", 0, 0, 0.2879]}, "method": {"name": "r²SCAN+rVV10 supercell at one k-point, searched from several starting structures in PBEsol, corrected for its size, and set against HSE06's band edges", "program": "VASP 6.6.1, with our DFT code for the band edges and the permittivity, and pydefect 0.10.1 for the correction", "known_error": "Twenty-four acceptors' levels were 0.26 eV from measured ones on average, and mostly too deep; formation energies were 0.5 eV off for Schottky and Frenkel pairs, nearly all in halides, and a like calculation of neutral oxygen vacancies was 0.8 eV off; those tests had no host whose gap r²SCAN closes."}, "caution": "The crystal's structure or ground state is in some doubt; see the notes after the results.", "structure": {"cell": {"a": 7.831, "c": 5.884}, "sites": [["Ca", "3f", 0.3156, 0, 0], ["Ca", "3g", 0.6496, 0, 0.5], ["As", "2e", 0, 0, 0.2879], ["As", "4h", "1/3", "2/3", 0.2171]], "relaxed_in": "r²SCAN+rVV10", "starting_structure": "a measured one from the Crystallography Open Database"}, "values": {"host_band_gap_eV": 0.39, "stable_charges": [1, 0], "further_charges_may_be_stable": true, "transition_levels": [{"charges": "+1/0", "above_valence_band_eV": 0.14, "below_conduction_band_eV": 0.25}], "formation_energy_with_fermi_level_at_valence_band_top_eV": {"+1": 3.4, "0": 3.54, "-1": 4.14}, "formation_energy_with_fermi_level_in_mid_gap_eV": 3.54, "growth_for_these_energies": {"favours_the_defect": "most", "chemical_potentials_from_elements_at_0_K_eV": {"C": 0.0, "As": -0.63}, "in_equilibrium_with": ["elemental C", "solid Ca₅As₄ (structure by analogy)"]}, "unpaired_electrons": {"+1": 2, "0": 1}}, "ground_state": {"method": "r²SCAN+rVV10", "program": "our DFT code", "energy_above_hull_meV_per_atom": 0, "magnetic_order": "none"}, "notes_on_the_results": {"notes": ["Charges from +1 to −1 were calculated, in a supercell of 48 atoms whose images lie 9.8 Å apart. There, at one mean-value k-point, away from Γ, VASP relaxed 14 defect structures with PBEsol, and then, with r²SCAN+rVV10, the best at each charge that the defect held. A relaxation stops, often at its first step in the second functional, once it is predicted to gain under 4 meV more in the first or 8 meV in the second, and that gain is counted. One that runs out of steps may have up to 50 meV left. The size correction (after Kumagai and Oba) uses a static permittivity of 9.9 to 18.8 by axis. That permittivity may not be converged. Of two sites it is on the one that is lowest at a charge of −1, by 0.13 eV in PBEsol. Its other charges were started only there, and on another site its levels may differ.", "Aligned by the mean electrostatic potential, HSE06's valence-band top lies 0.15 eV below r²SCAN+rVV10's, and its conduction-band bottom 0.18 eV above r²SCAN+rVV10's, whose gap is 0.06 eV with the supercell's settings. Unless it is said below, a deep level stays put while those edges move, so its depth changes by that edge's shift.", "No negative state was found to be stable in the gap (though the crossing (0/−1) lies only 0.21 eV inside the conduction band).", "At a charge of 0, with one unpaired electron and 59% of the atoms' spin on one C, it has 1 As at 2.00 Å and 5 Ca at 2.52 to 2.97 Å, where As had 1 As at 2.50 Å and 6 Ca at 3.01 Å (of which 1 Ca is now 3.53 Å away), and lies 0.3 Å off the site. At a charge of +1, with two unpaired electrons and 54% of the atoms' spin on one C, it has 1 As at 1.92 Å and 6 Ca at 2.79 to 3.21 Å, where As had 1 As at 2.50 Å and 6 Ca at 3.01 Å.", "The level (+1/0) lies inside r²SCAN's own valence band, and would leave the gap if it moved with that edge to HSE06's. By a count of its electrons this C is a single acceptor, with a closed shell at a charge of −1. That misses being stable by no more than this method can err, so it may well be stable. Each charge's spin was chosen at a k-point that splits degenerate levels, and in PBEsol unless another came close there, so a higher one may be the true one. Only the nearest neighbours are listed, so longer bonds may be left out.", "The remaining notes are on the crystal's structure and ground state.", "Learned potentials relaxed some other structures of this formula and put them higher, and DFT didn't calculate them, so one may still be lower.", "In r²SCAN+rVV10, a gap as narrow as this crystal's is often half the real one, or less."]}, "run_times": {"this_property": ["Our DFT code, r²SCAN single point, 2 runs (12 atoms): 14 s (36 k-points) and 25 s (441 k-points) on 4 vCPUs (AMD EPYC).", "Our DFT code, r²SCAN single point with band energies (12 atoms, 96 k-points, bands at 65 k-points): 18 s on 16 vCPUs (AMD EPYC).", "Our DFT code, r²SCAN single point with band energies, 2 runs (12 atoms, 96 k-points): 14 s (bands at 6 k-points) and 22 s (bands at 12 k-points) on 4 vCPUs (AMD EPYC).", "Our DFT code, HSE06 single point with band energies (12 atoms, 80 k-points, bands at 2 k-points): 1.9 min on 16 vCPUs (Intel Xeon).", "Our DFT code, r²SCAN single point with band energies (12 atoms, 80 k-points, bands at 4 k-points): 22 s on 4 vCPUs (Intel Xeon).", "Our DFT code, r²SCAN DFPT Γ-point phonons, permittivity and Born charges with their ground state (12 atoms, 96 k-points, 1,400-point k-mesh for the density and further k-points of its own for the field's response): 6.0 min on 16 vCPUs (Intel Xeon).", "pydefect, finite-size charge corrections, 11 runs: 2 s each on 4 vCPUs (AMD EPYC), summing to 22 s.", "Its runs, timed or not, include those on the perfect crystal, and any on an element, but not those behind its hull of competing phases."]}}